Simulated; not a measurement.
{"formula": "TlCu(SO4)(OH)", "space_group": "P2_1/m", "property": "lattice thermal conductivity", "of": {"temperature_K": 300}, "method": {"name": "the phonons' Boltzmann equation by relaxation times, with three-phonon and isotope scattering but none by spins, and wave-like tunnelling between branches, on forces from r²SCAN+rVV10", "program": "The DFT code and phono3py 4.13, with our own scripts for the force constants", "known_error": "In our tests near 300 K, some in PBEsol, crystals that were too anharmonic for this method or had imaginary modes came out at 0.3 to 4 times the measured value."}, "notes": ["Hydrogen's zero-point motion is large, and its effect on the force constants is left out. An element's sites are numbered in the order in which the structure lists them.", "Wavevectors q are in the reciprocal axes of the conventional cell.", "The vibrations are calculated without spin–orbit coupling, which can shift them with such heavy atoms.", "The remaining notes are on the crystal's structure and ground state.", "Without a U, the gap in r²SCAN+rVV10 of a compound with moments on an open d shell can be several times too narrow.", "r²SCAN+rVV10 can choose the wrong magnetic order, or give one to a crystal that really has none."], "caution": "Some of these results are doubtful; see the notes after them.", "structure": {"cell": {"a": 4.442, "b": 5.809, "c": 8.77, "beta": 95.22}, "sites": [["Tl", "2e", 0.114, 0.25, 0.3963], ["Cu", "2a", 0, 0, 0], ["H", "2e", 0.4086, 0.25, 0.1072], ["S", "2e", 0.4864, 0.25, 0.7747], ["O", "2e", 0.1902, 0.25, 0.109], ["O", "2e", 0.6579, 0.25, 0.6396], ["O", "2e", 0.7094, 0.25, 0.9206], ["O", "4f", 0.3039, 0.0396, 0.783]], "relaxed_in": "r²SCAN+rVV10", "starting_structure": "a measured one from the Crystallography Open Database"}, "values": {"conductivity_W_per_m_K": null}, "ground_state": {"method": "r²SCAN+rVV10", "program": "dft", "energy_above_hull_meV_per_atom": 0, "magnetic_order": "antiferromagnetic", "kind_of_order_is_decided_in_this_method": false}, "notes_on_the_results": {"notes": ["The conductivity isn't settled, since the fitted force constants give imaginary phonons, among them one of 5i cm⁻¹ at q = (0, 0, 1/2) (in the Brillouin zone of P2_1/m), moving the atoms mostly along b, with 42% of its kinetic energy on O (16% on O4 and 11% on O2), 32% on Cu and 17% on S, which may be the fit's error or a real instability.", "With the imaginary modes simply left out, phono3py gives 0.83 W/(m K) at 300 K, as a mean over directions, with principal values from 0.40 to 1.4. That is by relaxation times and tunnelling, and without four-phonon scattering. It may be far off, and counts as no value. In our test in DFT, five real crystals with modes of up to 110i cm⁻¹ came out at 0.3 to 1.9 times their measured conductivities.", "The forces are those of the antiferromagnetic state that was calculated, at 0 K. Its spins then have less symmetry than the crystal, so the fit averages the force constants over their domains, and misses the harmonic forces by 0.3%. Heat that the spins carry is left out, and so is their scattering of phonons. That scattering would lower the lattice's part, above all where the spins are disordered. In our test at 300 K, MnF₂, MnO and MnTe, and NiO and Fe₂O₃ with a U, came out at 0.7 to 1.4 times their measured conductivities, but Cr₂O₃ at 3.4 times.", "In its harmonic spectrum, by frozen waves, a mode at Γ or on the zone's boundary is too soft, beside the calculation's noise, to be sure of its frequency or that it's real."]}, "run_times": {"this_property": ["Drawing of randomly displaced supercells: 3 s on 4 vCPUs (AMD EPYC).", "r²SCAN+rVV10 single point, 44 runs (spin-polarised): from 37 s (144 atoms, 4 k-points) to 2.4 min (180 atoms, 6 k-points) on 16 vCPUs (AMD EPYC), summing to 46 min.", "PBEsol+U single point, 2 runs (36 atoms, 20 k-points, spin-polarised): 33 to 46 s each on 4 vCPUs (AMD EPYC).", "PBEsol+U search for the lowest filling of the orbitals (36 atoms, 6 k-points, spin-polarised, light settings): 26 s on 4 vCPUs (AMD EPYC).", "PBEsol+U relaxation, 2 runs (36 atoms, spin-polarised): 41 s (20 k-points, 10 steps) and 48 s (108 k-points, 2 steps) on 16 vCPUs (AMD EPYC).", "PBEsol+U single point with band energies, 3 runs (36 atoms, 108 k-points, spin-polarised): from 57 s (bands at 28 k-points) to 85 s (bands at 79 k-points) on 16 vCPUs (AMD EPYC), summing to 3.5 min.", "PBEsol+U DFPT permittivity and Born charges with their ground state (36 atoms, 36 k-points, further k-points of its own for the field's response, spin-polarised): 90 s on 16 vCPUs (AMD EPYC).", "phono3py, harmonic phonons, after a fit of force constants to given forces (18 atoms, 385 q-points): 2.6 min on 16 vCPUs (AMD EPYC).", "phono3py, phonon Boltzmann transport by relaxation times with three-phonon scattering, after a fit of force constants to given forces (18 atoms, 385 q-points): 3.9 min on 16 vCPUs (Intel Xeon).", "Together these used 16 vCPU-hours."]}}